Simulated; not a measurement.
{"formula": "ZrTiCu2", "space_group": "Fm-3m", "property": "plasma frequency and Fermi velocity", "method": {"name": "r²SCAN", "program": "The DFT code and BoltzTraP2 26.3.1", "known_error": "In our tests on 28 metals, its plasma frequencies missed the measured ones by 13% in the median and were mostly too high, most of all in the magnets Fe and FeSn, at 1.7 and 2.6 times the measured."}, "notes": ["BoltzTraP2 interpolated the bands from 680 irreducible k-points. The sums over the Fermi surface are at 300 K, without spin–orbit coupling. The plasma frequency is Drude's, unscreened. All electrons are taken to have one mean free path λ, which isn't calculated. Correlations that make electrons heavier are left out.", "These are the figures of the magnetic order that is given, and can change much with that order.", "The remaining notes are on the crystal's structure and ground state.", "r²SCAN can give a metal moments that are too large, or that the real one lacks, and can choose the wrong order."], "structure": {"cell": {"a": 6.344}, "sites": [["Zr", "4a", 0, 0, 0], ["Ti", "4b", 0.5, 0.5, 0.5], ["Cu", "8c", 0.25, 0.25, 0.25]], "relaxed_in": "r²SCAN", "starting_structure": "a calculated one from the Alexandria database"}, "values": {"plasma_frequency_eV": 3.84, "rms_fermi_velocity_1e5_m_per_s": 4.31, "resistivity_times_mean_free_path_1e-16_ohm_m2": 15.6, "spin_polarisation_of_current_percent": -60}, "ground_state": {"method": "r²SCAN", "program": "dft", "energy_above_hull_meV_per_atom": 57, "magnetic_order": "ferromagnetic"}, "notes_on_the_results": {"notes": ["The mean plasma frequency is 1.72 eV for the majority spin and 3.44 eV for the minority spin, which add in squares. In these sums the two spins have 0.19 and 0.29 states per eV and atom, with root-mean-square velocities of 3.05 and 4.98 × 10⁵ m/s. With one relaxation time, the current's spin polarisation is 60%, in favour of the minority spin."]}, "run_times": {"this_property": ["r²SCAN single point with band energies, 3 runs (4 atoms, 15×15×15 k-mesh, spin-polarised): from 15 s (bands at 120 k-points) to 22 s (bands at 286 k-points) on 4 vCPUs, summing to 57 s.", "r²SCAN single point with band energies, 4 runs (4 atoms, 15×15×15 k-mesh, spin-polarised): from 11 s (bands at 680 k-points) to 15 s (bands at 320 k-points) on 16 vCPUs (AMD EPYC), summing to 51 s.", "BoltzTraP2, band interpolation and Boltzmann transport, 4 runs (4 atoms, 10 bands): from 9 s (56 irreducible k-points) to 20 s (680 irreducible k-points) on 4 vCPUs (AMD EPYC), summing to 50 s.", "Together these used 21 vCPU-minutes."]}}